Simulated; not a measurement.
{"formula": "Sr2Rh2P", "space_group": "C2/c", "property": "orbital make-up of the electronic states", "method": {"name": "r²SCAN, with Löwdin's projections of the states", "program": "our DFT code", "known_error": "In our tests on 61 crystals, our DFT code and VASP agreed within 0.05 eV on a centre and 1 point on a share nine times in ten, but another choice of orbitals often changes a share by 10 to 60% of itself, and typically moves a centre by 0.1 eV, or by 0.3 for an early metal's d and 0.7 for a metal's p."}, "notes": ["Our DFT code projects the states on free atoms' orbitals, made orthogonal by Löwdin's method, and our own script averages over energy, so counts and shares are approximate.", "A shell's centre is the mean energy of the middle 80% of its filled states, over all its element's atoms, and its marks are the means around their 10% and 90% points. Its count includes its share of the bonds, so a formally empty shell has one too.", "Energies are from the Fermi level, and states are counted down to −12 eV, or −17 for P 3p. A shell may have gaps between its marks, so its centre is a mean and needn't be a level. Weight in a distant band can pull a mark far out, and the centre too.", "Densities of states are of both spins, and are converged to about 5%, except beside narrow peaks and in dips. Those at the Fermi level are averaged over about 0.1 eV, so beside a steep edge they take in its tail.", "The rest of the states lies in shells that aren't named, such as most elements' outer s, or in no orbital, as between the atoms. Most metals' empty p shells aren't projected on, so their neighbours' counts and shares take in part of that weight.", "The empty d shell of Sr is projected on for the shares, and not for the counts.", "The d shell of Sr is wide enough to take in part of the neighbours' states, so its weight at the Fermi level can be too high."], "structure": {"cell": {"a": 10.005, "b": 6.044, "c": 7.434, "beta": 101.54}, "sites": [["Sr", "8f", 0.1515, 0.1255, 0.1455], ["Rh", "8f", 0.1151, 0.3716, 0.5084], ["P", "4e", 0, 0.5759, 0.25]], "relaxed_in": "r²SCAN", "starting_structure": "a calculated one from the Alexandria database"}, "values": {"filled_shells": {"Rh 4d": {"electrons_per_atom": 8.7, "centre_eV": -2.34, "lower_mark_eV": -4.5, "upper_mark_eV": -1.1}, "P 3p": {"electrons_per_atom": 3.8, "centre_eV": -4.33, "lower_mark_eV": -5.6, "upper_mark_eV": -0.9}}, "states_at_the_fermi_level_per_eV_per_atom": 0.1, "mean_states_per_eV_per_atom_in_ranges_from_the_fermi_level": {"−1.5 to 0 eV": 0.67, "−0.3 to 0 eV": 0.11, "0 to 0.3 eV": 0.21, "0 to 1.5 eV": 0.51}, "shares_at_the_fermi_level_percent": {"Rh 4d": 28, "Sr 4d": 26, "P 3p": 20, "the rest": 26}, "states_at_the_fermi_level_per_eV_per_atom_of_its_element": {"Sr 4d": 0.066, "Rh 4d": 0.07, "P 3p": 0.1}}, "ground_state": {"method": "r²SCAN", "program": "our DFT code", "energy_above_hull_meV_per_atom": 36, "magnetic_order": "none"}, "notes_on_the_results": {"notes": ["Within 1.5 eV of the Fermi level the density of states, per eV and atom and averaged over about 0.1 eV, is highest (1.28) at −1.05 eV. Within 1.5 eV of the Fermi level it is lowest (0.071) at −0.05 eV."]}, "run_times": {"this_property": ["Our DFT code, r²SCAN single point with density of states, 2 runs (10 atoms, 245 k-points, 1,521-point k-mesh for the density of states): 34 to 39 s each on 16 vCPUs (AMD EPYC).", "Of these, the runs added for the analysis of the shells (methods run: r²SCAN) used 10 vCPU-minutes.", "Of these, the runs added for the analysis of the Fermi level (methods run: r²SCAN) used 9.1 vCPU-minutes.", "A calculation may also rest on runs that weren't added for it."]}}